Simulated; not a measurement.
{"formula": "Ba6TeSe3S2", "space_group": "C2/m", "property": "Seebeck coefficient against doping and temperature", "of": {"carriers": "electrons"}, "method": {"name": "Boltzmann equation at a constant relaxation time, on HSE06's bands with spin–orbit coupling, as our own script fitted them to its levels and r²SCAN's", "program": "The DFT code and BoltzTraP2 26.3.1", "known_error": "In our only tests with gaps over 1 eV in r²SCAN, on three oxides and TiCoSb, whose gaps reach 2.2 eV, it fell short of all 14 measured coefficients, typically by a third. Our checks add no k-points between the lines that a note describes, so a value can occasionally be off by several times what they show, above all where many bands cross near an edge, as in a supercell."}, "notes": ["Each mass is that of one parabolic band with as many electrons and the same conductivity or Seebeck coefficient.", "The values without an axis are for grains of all orientations side by side. In so low a symmetry the axes are the conductivity's principal ones, which are found anew at each doping and temperature.", "While one sign of carrier conducts, the coefficient depends on how the relaxation time changes with energy, and not on its length. The second set of values has scattering in proportion to the density of states, which in doped crystals missed measurements by more, nearly always falling short, and sometimes had the wrong sign.", "The highest power factor is sought among the dopings of 10¹⁷ to 10²¹ per cm³ that give the coefficient the carriers' own sign, and leave the Fermi level within 0.5 eV of the gap.", "Doping only moves the Fermi level in the static crystal's bands, which is crude at 10²¹ per cm³. Phonon drag and polarons are left out, and whether the crystal can be so doped or so heated isn't calculated.", "The remaining notes are on the crystal's structure and ground state.", "The gap in r²SCAN+rVV10 is typically 20 to 30% too narrow, by our tests.", "With spin–orbit coupling a gap in r²SCAN+rVV10 is usually too narrow, so it needn't be nearer the real one than the gap without."], "values": {"net_doping_per_cm3": [1e+18, 1e+19, 1e+20, 1e+21], "seebeck_coefficient_microvolt_per_K": {"300 K": [-493, -297, -124, -29], "600 K": [-584, -386, -197, -59], "900 K": [-636, -438, -245, -86]}, "seebeck_coefficient_with_scattering_by_density_of_states_microvolt_per_K": {"300 K": [-438, -247, -90, -16], "600 K": [-535, -338, -156, -35], "900 K": [-588, -390, -200, -55]}, "seebeck_coefficient_by_axis_microvolt_per_K": {"best conducting": {"300 K": [null, -295, -123, -30], "600 K": [-583, -385, -197, -61], "900 K": [-637, -439, -246, -88]}, "second": {"300 K": [-489, -294, -123, -30], "600 K": [-583, -386, -197, -59], "900 K": [-636, -438, -245, -85]}, "third": {"300 K": [null, null, -126, -27], "600 K": [null, null, -198, -57], "900 K": [-635, -437, -242, -86]}}, "conductivity_over_relaxation_time_1e18_per_ohm_m_s": {"300 K": [null, null, 6.7, 59], "600 K": [0.067, 0.67, 6.6, 59], "900 K": [0.065, 0.65, 6.4, 59]}, "conductivity_over_relaxation_time_by_axis_1e18_per_ohm_m_s": {"best conducting": {"300 K": [null, 0.71, 6.9, 63], "600 K": [0.069, 0.68, 6.7, 62], "900 K": [0.067, 0.67, 6.6, 62]}, "second": {"300 K": [0.071, 0.7, 6.8, 62], "600 K": [0.068, 0.68, 6.7, 62], "900 K": [0.066, 0.66, 6.5, 60]}, "third": {"300 K": [null, null, 6.5, 52], "600 K": [null, null, 6.4, 53], "900 K": [0.062, 0.62, 6.1, 54]}}, "fermi_level_above_the_conduction_band_bottom_eV": {"300 K": [-0.08, -0.02, 0.07, 0.35], "600 K": [-0.22, -0.1, 0.04, 0.34], "900 K": [-0.38, -0.2, 0.0, 0.33]}, "conductivity_mass_in_electron_masses": {"300 K": [null, null, 0.42, 0.48], "600 K": [0.42, 0.42, 0.43, 0.48], "900 K": [0.43, 0.44, 0.44, 0.48]}, "seebeck_mass_in_electron_masses": {"300 K": [0.99, 1.0, 1.0, 0.97], "600 K": [1.0, 1.0, 1.0, 1.0], "900 K": [1.0, 1.0, 1.0, 1.0]}, "highest_power_factor_over_relaxation_time_1e10_W_per_m_K2_s": {"300 K": null, "600 K": 28, "900 K": 49}, "doping_at_that_power_factor_per_cm3": {"300 K": null, "600 K": 2e+20, "900 K": 4e+20}, "seebeck_coefficient_at_that_power_factor_microvolt_per_K": {"300 K": null, "600 K": -139, "900 K": -143}, "gap_of_these_bands_eV": 2.35}, "structure": {"cell": {"a": 20.36, "b": 4.671, "c": 9.36, "beta": 103.25}, "sites": [["Ba", "4i", 0.1692, 0, 0.5786], ["Ba", "4i", 0.1714, 0, 0.0923], ["Ba", "4i", 0.4971, 0, 0.7367], ["Te", "2a", 0, 0, 0], ["Se", "2c", 0, 0, 0.5], ["Se", "4i", 0.3349, 0, 0.169], ["S", "4i", 0.3315, 0, 0.6632]], "relaxed_in": "r²SCAN+rVV10", "starting_structure": "a calculated one from the Alexandria database"}, "ground_state": {"method": "r²SCAN+rVV10", "program": "dft", "energy_above_hull_meV_per_atom": 25, "magnetic_order": "none"}, "notes_on_the_results": {"notes": ["The bands are r²SCAN's, corrected by a fit to HSE06's own levels at 36 k-points. Near the edges the fit misses a point that is left out of it by about 1 meV, on average.", "The bands have a gap of 2.35 eV, against a gap of 1.95 eV in r²SCAN with spin–orbit coupling.", "Within 0.3 eV of their bottom, the conduction bands have minima at the zone-boundary point k = (1, 0, 0) (one valley) and at the zone-boundary point k = (0.5, 0.5, 0) (2 valleys, 0.01 eV higher). Here k is in the reciprocal axes of the conventional cell. Valleys with a barrier of under 15 meV between them count as one. Where two bands cross, the interpolation can make the crossing look like a valley.", "The sums count the calculated bands' states within 1.2 eV of the band edges, with BoltzTraP2's limit on the Fermi function's argument (fd._FD_XMAX) set to 60. For the second set, our script finds the mean squared velocity at each energy in bins of 0.005 meV, on up to eight randomly shifted k-meshes.", "BoltzTraP2 interpolated the bands from 1,409 k-points that symmetry leaves distinct, and misses further points near the edges by about 1 meV. The crystal's lattice planes lie up to 9.9 Å apart, so each k-point near a band edge was put on a line of 16 across the zone, at right angles to those planes. As a check, the sums were repeated with lines of half as many, and with a Fourier series that is smoother from one line to the next, each time with other random shifts. That changes the given tables of Seebeck coefficients and conductivities by 5% or less, with a coefficient's size taken as at least 86 μV/K and at most 500. Any that it changes by over 5%, or doesn't give, is null, as is an axis's coefficient wherever its conductivity is. So is any mass or power factor that rests on one, or itself changes by over 10%, or whose best doping isn't settled."]}, "run_times": {"this_property": ["r²SCAN single point, 2 runs (12 atoms): 11 s (25 k-points) and 27 s (96 k-points) on 4 vCPUs (AMD EPYC).", "r²SCAN single point with band energies (12 atoms, 25 k-points, bands at 62 k-points): 11 s on 16 vCPUs (AMD EPYC).", "r²SCAN single point with band energies, 2 runs (12 atoms, 25 k-points): 14 s (bands at 10 k-points) and 22 s (bands at 33 k-points) on 4 vCPUs (AMD EPYC).", "r²SCAN+SOC single point with band energies, 8 runs (12 atoms, 25 k-points): from 12 s (bands at 6 k-points) to 79 s (bands at 86 k-points) on 16 vCPUs, summing to 6.4 min.", "Gaussian-process model of a hybrid's correction to the bands, 3 runs: 2 s each on 4 vCPUs (AMD EPYC), summing to 6 s.", "HSE06+SOC single point with band energies, 2 runs (12 atoms, 10 k-points, light settings): 76 s (bands at 12 k-points) and 1.7 min (bands at 18 k-points) on 32 vCPUs (AMD EPYC).", "r²SCAN+SOC single point with band energies, 10 runs (12 atoms, 25 k-points): from 1.7 min to 4.9 min (both of those: bands at 100 k-points) on 16 vCPUs (Intel Xeon), summing to 29 min.", "BoltzTraP2, band interpolation and Boltzmann transport, 3 runs (12 atoms, 11 bands): from 39 s (724 irreducible k-points) to 58 s (1,409 irreducible k-points) on 4 vCPUs (AMD EPYC), summing to 2.3 min.", "BoltzTraP2, band interpolation and search for valleys (12 atoms, 11 bands, 418 irreducible k-points): 13 s on 4 vCPUs (AMD EPYC).", "Together these used 11 vCPU-hours."]}}